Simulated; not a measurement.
{"formula": "Mg3Au2", "space_group": "I4/mmm", "property": "relaxed structure and formation energy", "method": {"name": "r²SCAN", "program": "dft", "known_error": "On alloys and other crystals with few anions or none in our tests, it missed measured formation enthalpies by 0.05 eV per atom and volumes by 1.5% on average. Its competing phases and elements may have used any of our builds. Put on one zero, their energies agreed within 0.13 meV per atom in nine of ten, but about one magnetic run in fifty ended in another state."}, "notes": ["A learned potential took the relaxation's first steps, and DFT finished it. No distortion of lower symmetry was looked for, except any that an order of spins or orbitals brings, so the crystal may be unstable against one.", "The values with spin–orbit coupling rest on a further run, with no atom moved. All the others leave it out.", "The hull is built from a list of measured and predicted phases of these elements, in the same method. Most of those were relaxed by a learned potential and then loosely by DFT, which in a few left the potential's cell as it was.", "In our tests the cohesive energies of 22 transition metals missed by 0.4 eV per atom on average, and a compound carries its elements' errors in proportion.", "The states at the Fermi level are averaged over about 0.1 eV.", "A label such as Mg1 counts that element's sites, in the structure's order.", "The formation energy is relative to hcp Mg and fcc Au."], "caution": "Some of these results are doubtful; see the notes after them.", "structure": {"cell": {"a": 3.397, "c": 15.782}, "sites": [["Mg", "2a", 0, 0, 0], ["Mg", "4e", 0, 0, 0.19], ["Au", "4e", 0, 0, 0.3979]], "relaxed_in": "r²SCAN", "before_relaxation": {"source": "a calculated one from the Alexandria database", "space_group": "I4/mmm", "cell": {"a": 3.41, "c": 16.108}, "sites": [["Mg", "2a", 0, 0, 0], ["Mg", "4e", 0, 0, 0.1898], ["Au", "4e", 0, 0, 0.398]]}}, "values": {"formation_energy_eV_per_atom": -0.509, "energy_above_hull_meV_per_atom": 47, "cohesive_energy_eV_per_atom": 2.9, "band_gap_eV": 0.0, "states_at_fermi_level_per_eV_per_atom": 0.27, "unenhanced_sommerfeld_coefficient_mJ_per_K2_per_mol_of_atoms": 0.64, "density_g_per_cm3": 8.51, "volume_Å3_per_atom": 18.21, "magnetic_order": "none", "formation_energy_with_spin_orbit_eV_per_atom": -0.517, "band_gap_with_spin_orbit_eV": 0.0, "states_at_fermi_level_with_spin_orbit_per_eV_per_atom": 0.28, "dimensions_of_bonding": 3, "is_polar": false, "nearest_neighbours_Å": {"Mg–Au": 2.77}, "neighbours": {"Mg1": "8 Au at 2.89 Å and 6 Mg (2 at 3.00 and 4 at 3.40 Å)", "Mg2": "5 Au (4 at 2.77 and 1 at 3.28 Å) and 5 Mg (1 at 3.00 and 4 at 3.06 Å)", "Au": "9 Mg (4 at 2.77, 4 at 2.89 and 1 at 3.28 Å) and 1 Au at 3.22 Å"}, "lowest_mixture_of_other_formulas": [{"formula": "Mg5Au3", "space_group": "I4/mcm", "share_of_atoms": 0.8, "formation_energy_eV_per_atom": -0.542, "structure_is_from": "Alexandria"}, {"formula": "MgAu", "space_group": "Pm-3m", "share_of_atoms": 0.2, "formation_energy_eV_per_atom": -0.61, "structure_is_from": "the Materials Project"}], "energy_above_that_mixture_meV_per_atom": 47}, "notes_on_the_results": {"notes": ["Another structure of this formula, one from Alexandria in space group P-3m1, lies 34 meV per atom below the crystal. That structure has a formation energy of −0.543 eV per atom and 20.0 Å³ per atom, and is listed with 5 atoms in its primitive cell. On its own mesh of k-points, that structure's gap is zero in r²SCAN.", "No lower state came from starting with parallel spins."]}, "run_times": {"relaxation_and_ground_state": ["The learned potential PET-MAD, first guess at the structure, which DFT may not use (5 atoms): 11 s on 4 vCPUs (AMD EPYC).", "r²SCAN single point, 5 runs (5 atoms): from 5 s (400 k-points, light settings) to 9 s (1,125 k-points) on 4 vCPUs (Intel Xeon), summing to 38 s.", "r²SCAN relaxation (5 atoms, 512 k-points, 6 steps): 12 s on 4 vCPUs (Intel Xeon).", "r²SCAN relaxation (5 atoms, 1,125 k-points, 7 steps): 8 s on 16 vCPUs (AMD EPYC).", "r²SCAN single point with band energies (5 atoms, 512 k-points, bands at 223 k-points): 14 s on 4 vCPUs (Intel Xeon).", "r²SCAN single point with density of states (5 atoms, 243 k-points, 1,944-point k-mesh for the density of states): 13 s on 4 vCPUs (Intel Xeon).", "r²SCAN+SOC single point with density of states (5 atoms, 243 k-points, 1,944-point k-mesh for the density of states): 8 s on 16 vCPUs (AMD EPYC).", "Together these used 10 vCPU-minutes."]}}